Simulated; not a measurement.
{"formula": "Sn2WO5", "space_group": "P2_1/c", "property": "Mössbauer parameters", "of": {"nucleus": "119Sn"}, "method": {"name": "r²SCAN+rVV10", "program": "dft", "known_error": "In our tests its isomer shifts missed 27 measured ones by 0.12 mm/s on average, and its splittings were typically a quarter off, and too large for tin(II)."}, "notes": ["The parameters are for atoms at rest. Velocities are for the γ ray of 23.87 keV. The splitting has the sign of eQVzz, for the excited level's tabulated quadrupole moment Q of −132 mb (Stone, IAEA, INDC(NDS)-0833, 2021). A site's number counts its element's sites in the structure's order.", "The isomer shift is against CaSnO₃ or SnO₂, from the density at the nucleus by a straight line that is fitted to the measured shifts of 27 sites. How well it ranks similar crystals hasn't been tested.", "Spin–orbit coupling is left out, which can move the gradients at and beside Sn and W. In our tests it moved some heavy elements' by next to nothing, and Bi's in Bi₂Se₃ by over half.", "The remaining notes are on the crystal's structure and ground state.", "The gap in r²SCAN+rVV10 is typically 20 to 30% too narrow, by our tests."], "values": {"sites": {"Sn1": {"isomer_shift_mm_per_s": 3.17, "quadrupole_splitting_mm_per_s": 1.75, "Vzz_1e21_V_per_m2": -21.1, "asymmetry": 0.07, "Vzz_axis": "at 44° to its shortest bond (to O)"}, "Sn2": {"isomer_shift_mm_per_s": 3.15, "quadrupole_splitting_mm_per_s": 2.23, "Vzz_1e21_V_per_m2": -26.9, "asymmetry": 0.03, "Vzz_axis": "at 39° to its shortest bond (to O)"}, "Sn3": {"isomer_shift_mm_per_s": 3.37, "quadrupole_splitting_mm_per_s": 1.63, "Vzz_1e21_V_per_m2": -19.7, "asymmetry": 0.05, "Vzz_axis": "at 47° to its shortest bond (to O)"}, "Sn4": {"isomer_shift_mm_per_s": 2.96, "quadrupole_splitting_mm_per_s": 2.26, "Vzz_1e21_V_per_m2": -27.1, "asymmetry": 0.18, "Vzz_axis": "at 43° to its shortest bond (to O)"}}, "mean_isomer_shift_mm_per_s": 3.16}, "structure": {"cell": {"a": 7.943, "b": 13.651, "c": 10.61, "beta": 114.41}, "sites": [["Sn", "4e", 0.059, 0.1501, 0.1083], ["Sn", "4e", 0.1931, 0.0982, 0.7984], ["Sn", "4e", 0.2601, 0.6476, 0.041], ["Sn", "4e", 0.4036, 0.6019, 0.7297], ["W", "4e", 0.2243, 0.168, 0.4626], ["W", "4e", 0.4317, 0.6736, 0.3954], ["O", "4e", 0.0161, 0.2157, 0.4862], ["O", "4e", 0.1479, 0.0587, 0.3755], ["O", "4e", 0.1756, 0.2372, 0.2921], ["O", "4e", 0.2212, 0.7193, 0.4167], ["O", "4e", 0.3082, 0.1134, 0.6507], ["O", "4e", 0.3119, 0.1809, 0.0617], ["O", "4e", 0.3516, 0.5633, 0.3046], ["O", "4e", 0.3741, 0.7419, 0.2206], ["O", "4e", 0.4825, 0.119, 0.9201], ["O", "4e", 0.4856, 0.1773, 0.5161]], "relaxed_in": "r²SCAN+rVV10", "starting_structure": "a calculated one from the Materials Project"}, "ground_state": {"method": "r²SCAN+rVV10", "program": "dft", "energy_above_hull_meV_per_atom": 29, "magnetic_order": "none"}, "notes_on_the_results": {"notes": ["By Löwdin's projections, Sn1's valence shell holds 1.70 s and 1.37 p electrons, of which the p orbital along the axis of Vzz holds 0.62 electrons, and the two across it 0.37 each on average; Sn2's valence shell holds 1.69 s and 1.36 p electrons, of which the p orbital along the axis of Vzz holds 0.64 electrons, and the two across it 0.36 each on average; Sn4's valence shell holds 1.67 s and 1.40 p electrons, of which the p orbital along the axis of Vzz holds 0.68 electrons, and the two across it 0.36 each on average. These counts move charge from anions to cations, so they compare only between sites with like neighbours, and to about 0.03 electron. In our tests such counts followed large changes of a gradient, but not always those of about 10%. In a few test crystals an s electron was worth about +3.6 mm/s of shift, and a p electron −0.4."]}, "run_times": {"this_property": ["r²SCAN+rVV10 single point with electric field gradients (64 atoms, 40 k-points): 58 s on 16 vCPUs (AMD EPYC).", "r²SCAN+rVV10 single point (64 atoms, 40 k-points): 88 s on 16 vCPUs (AMD EPYC).", "Together these used 39 vCPU-minutes."]}}